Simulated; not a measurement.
{"step": "Rh(C2H4)2(Cp)* + O* → Rh(cyclo[CCHCHCHCH])(C2H4)2* + OH*", "abbreviations": {"Cp": "cyclopentadienyl, C5H5"}, "face": "Rh(111)", "about": "Part of a network of reactions for the thermal atomic layer deposition of Rh on itself. The slab was cut from the crystal at rev-vdW-DF2's lattice (a = 3.811 Å), and is 6.6 Å thick, with its lowest 50% of atoms held. In rev-vdW-DF2's tests of this slab with Cl, CO and an adatom, a finer k-mesh than the energies' moved an energy of adsorption by up to 0.01 eV (0.6%), a wider cell (where the site was the same) by 0.04 eV (2.1%), and more held layers by 0.06 eV (3.0%), where the percentages are of those energies' mean size. The clean slab has no moment in rev-vdW-DF2, but r²SCAN+rVV10 has a magnetic state that is 3 meV an atom lower, which isn't used.", "method": "Plane-wave PAW DFT in our DFT code. rev-vdW-DF2 made the structures and vibrations, from starts that learned potentials proposed, and r²SCAN+rVV10, optB88-vdW and RPBE are single points on those structures. optB88-vdW is close kin to rev-vdW-DF2, so their agreement shows little, and RPBE has no dispersion, so it binds large fragments too weakly. A star marks what is adsorbed. Each fragment is alone in its cell on a clean face, where a film that grows is crowded and rough. Energies are electronic, with no zero-point energy unless they say so. The slab is Rh100, with its lowest 50 atoms held, in a cell of 1.57 nm² by 27.5 Å, with a dipole correction. Its k-mesh is 2×2 shifted for structures and 3×3 for energies, which are extrapolated from a Gaussian smearing of 0.2 eV. Each energy had a search for lower electronic states. rev-vdW-DF2's also tested for a magnet, and the other methods have spin only where it found one. Wavenumbers are with the slab held still, so by the reduced mass the stretch of a bond to one of its atoms is too low, by up to about half where that atom is much the lighter. Reactants and products are each at their lowest found, and apart, from runs that aren't among those timed here. For a metal complex that any cycle doses, a whole silane, H2, O2, O3 and N2O, that is only among the forms in which it lands from the gas. Atoms count as bonded within 1.22 times the sum of their covalent radii plus 0.1 Å, and hollows of different stacking aren't told apart.", "search": "The learned potential PET-MAD began 18 scans and 40 guesses with the bonds half made, and refined the lowest, which it also tried at 24 other places. Another learned potential climbed from 32 copies of the lowest tops. DFT tried 3 of the lowest paths, and a lower one may exist. Moves between sites and conformers are taken to be faster than the step. One calculator jumped between all these structures, which is the likely cause of any warning on its trajectory's energy.", "known_errors": ["Against 15 barriers of small molecules on Ru, Rh, Ir and NiAl, derived from measurements (three are those of functionals that match molecular beams, one of them RPBE), the mean absolute error was 0.41 eV (46% of the mean size) in rev-vdW-DF2, 0.50 (55%) in r²SCAN+rVV10, 0.35 (39%) in optB88-vdW and 0.16 (18%) in RPBE. On average rev-vdW-DF2 put the 7 from the gas 0.56 eV (77%) too low, the 5 splittings on the surface 0.29 eV (31%) too low and the 3 recombinations 0.28 eV (22%) too high. In rev-vdW-DF2, 29 differences between them of over 0.2 eV (0.87 on average) were 58% off, and 86% had the right sign. So rev-vdW-DF2 missed our pass mark (0.2 eV and 25%, with differences under 50% off and 85% right in sign). RPBE met it. Trends between faces are barely tested. No measured case had a halogen, a precursor or a large ligand, or was on Mo or a silicide.", "In all 26 whole reactions that were checked against tabulated enthalpies (of metal halides, carbonyls and RuO₄), all four methods put the way from the gaseous precursor to the film too far uphill, by a mean 1.6 to 1.9 eV a molecule (47% to 57% of the mean size). Their spread doesn't show this error, and how it's shared among the steps is unknown.", "A random 162 steps were searched again on PET-MAD alone, about three times as hard and from another seed. In rev-vdW-DF2 its top was over 0.1 eV lower (about 14% of a typical barrier) in 24, and that much higher in 11. Only 10 of the lower ones were converged saddles that lead to the products, and those were at most 0.5 eV lower.", "As a test of the program alone, VASP made r²SCAN+rVV10 single points on the same structures for 1099 steps of smaller fragments without spin. Its barriers differed from our DFT code's by a mean 0.004 eV (0.6% of their mean size), and by at most 0.03."], "outcome": "The top is a saddle that was converged on DFT's forces, with a negative curvature along its mode. DFT relaxations from its two sides gave the structures before and after it. Those could stop at 0.05 eV/Å, so either may be a shelf and no true minimum.", "top_above_the_reactants_eV": {"rev-vdW-DF2": 1.17, "r²SCAN+rVV10": 1.24, "optB88-vdW": 1.2, "RPBE": 1.25, "range": "0.08 eV, 7% of their mean size (0.07 eV without RPBE)"}, "reaction_energy_eV": {"rev-vdW-DF2": -1.45, "r²SCAN+rVV10": -1.67, "optB88-vdW": -1.38, "RPBE": -0.62, "range": "1.05 eV, 82% of their mean size (0.29 eV without RPBE)", "signs": "agree"}, "rates": {"about": "By transition-state theory, at kT/h over the highest in free energy of the top and the two sides, with no tunnelling, diffusion or count of equivalent paths. Where two fragments meet, a constant is per site, and is to be multiplied by both coverages. The adsorbate's atoms vibrate harmonically on a rigid slab, with imaginary modes and those under 50 cm⁻¹ raised to that, which understates the entropy of what is loosely bound.", "°C": [200, 300, 400], "forward": {"rev-vdW-DF2_zero_point_change_to_the_top_eV": -0.15, "rev-vdW-DF2_prefactor_over_the_top_at_300_°C_per_s": "1.4e+13", "log10_rate_constant_per_s": {"rev-vdW-DF2": [2.1, 4.1, 5.5], "r²SCAN+rVV10": [1.4, 3.5, 5.0], "optB88-vdW": [1.9, 3.9, 5.3], "RPBE": [1.3, 3.4, 4.9], "range": [0.8, 0.7, 0.6], "range_without_RPBE": [0.7, 0.6, 0.5]}}, "backward": {"rev-vdW-DF2_zero_point_change_to_the_top_eV": -0.07, "rev-vdW-DF2_prefactor_over_the_top_at_300_°C_per_s": "4.2e+13", "log10_rate_constant_per_s": {"rev-vdW-DF2": [-13.6, -8.8, -5.5], "r²SCAN+rVV10": [-16.6, -11.3, -7.6], "optB88-vdW": [-13.1, -8.4, -5.1], "RPBE": [-5.5, -2.2, 0.2], "range": [11.1, 9.1, 7.8], "range_without_RPBE": [3.5, 2.9, 2.5]}}}, "in_rev-vdW-DF2": {"apart": {"Rh(C2H4)2(Cp)*": "C to 1 Rh (×5)", "O*": "O to 3 Rh", "Rh(cyclo[CCHCHCHCH])(C2H4)2*": "Rh to 3 Rh; C to 1 Rh (×6)", "OH*": "O to 3 Rh"}, "along_the_path": {"before": {"eV_against_the_top_on_the_structures_mesh": -1.14, "parting_C14–H15_Å": 1.09, "forming_H15–O24_Å": 2.84, "bonded": "C to 1 Rh (×5); O to 3 Rh"}, "top": {"eV_against_the_top_on_the_structures_mesh": 0.0, "parting_C14–H15_Å": 1.43, "forming_H15–O24_Å": 1.23, "bonded": "C to 1 Rh (×5); O to 2 Rh"}, "after": {"eV_against_the_top_on_the_structures_mesh": -2.33, "parting_C14–H15_Å": 4.6, "forming_H15–O24_Å": 0.98, "bonded": "Rh to 3 Rh; C to 2 Rh; C to 1 Rh (×4); O to 2 Rh"}}, "at_the_top": {"bonds_to_the_slab_Å": {"C14–Rh(s)": [2.13], "C16–Rh(s)": [2.26], "C18–Rh(s)": [2.29], "C20–Rh(s)": [2.28], "C22–Rh(s)": [2.26], "O24–Rh(s)": [2.04, 2.04]}, "own_bonds_Å": {"Rh1–C2": 2.11, "Rh1–C5": 2.11, "C2–C5": 1.42, "Rh1–C8": 2.14, "Rh1–C11": 2.14, "C8–C11": 1.41, "Rh1–C14": 2.17, "Rh1–C16": 2.34, "C14–C16": 1.49, "C16–C18": 1.45, "C18–C20": 1.47, "Rh1–C22": 2.34, "C14–C22": 1.49, "C20–C22": 1.45, "H15–O24": 1.23}, "bader_charge_e": -0.6, "bader_charges_e": {"Rh1": 0.51, "C2": -0.07, "C5": -0.07, "C8": -0.09, "C11": -0.08, "C14": -0.35, "C16": -0.15, "C18": -0.13, "C20": -0.13, "C22": -0.15, "O24": -0.88}, "work_function_eV": {"clean": 5.42, "with_it": 4.42}, "d_band_centre_of_the_bonded_atoms_when_clean_eV": -1.77, "largest_move_of_a_slab_atom_Å": 0.16, "wavenumbers_cm-1": "1463i 34 41 43 52 90 93 104 120 155 184 200 208 234 293 309 381 384 403 424 461 471 472 511 599 656 714 751 760 766 774 797 804 840 847 884 903 918 932 943 958 971 975 976 1012 1046 1180 1187 1189 1208 1215 1223 1261 1277 1308 1325 1416 1429 1480 1497 3011 3016 3019 3023 3036 3039 3085 3088 3098 3106 3107 3112", "structure_Å": "Rh1 0.00 0.00 4.13; C2 -1.90 -0.31 4.97; H3 -2.03 0.20 5.93; H4 -2.66 -0.08 4.22; C5 -1.21 -1.54 4.91; H6 -1.43 -2.25 4.11; H7 -0.80 -1.99 5.82; C8 0.58 1.17 5.82; H9 1.10 2.05 5.45; H10 -0.26 1.38 6.48; C11 1.23 -0.08 5.87; H12 0.90 -0.84 6.58; H13 2.27 -0.17 5.55; C14 -0.53 -0.31 2.05; H15 -1.76 -1.02 1.95; C16 -0.34 1.17 2.13; H17 -1.15 1.86 2.35; C18 1.07 1.46 2.33; H19 1.48 2.39 2.72; C20 1.80 0.18 2.33; H21 2.81 0.07 2.72; C22 0.84 -0.88 2.13; H23 1.03 -1.94 2.35; O24 -2.79 -1.61 1.63; Rh(s) -0.83 -0.48 -0.05; Rh(s) 0.52 1.86 0.15; Rh(s) 1.87 -0.49 0.15; Rh(s) -2.22 -2.83 0.09; Rh(s) -3.56 -0.52 0.09"}}, "notes": ["Rh(C2H4)2(Cp)* is taken as it lands from the gas, with no full bond from its Rh to the slab. A form with one may be much lower, and may be the one in which it lands on another face.", "Whatever has over nine atoms other than H is in a wider cell than the rest. Each energy is taken against its own cell's clean slab."], "doubts": ["Some of these results are doubtful; see the notes after them."], "notes_on_the_results": {"doubts": ["Rh(cyclo[CCHCHCHCH])(C2H4)2* has a ring that lies on the slab, and holds its Rh by only one carbon, so it's well on the way to splitting."]}, "run_times": ["a search for a fragment's poses with the learned potential PET-MAD (123 atoms): 1,338 s on 16 vCPUs (AMD EPYC).", "a search for a step's saddles with the learned potential PET-MAD (124 atoms): 3,081 s on 16 vCPUs (AMD EPYC).", "rev-vdW-DF2 search for a saddle and its ends in our DFT code, with the learned potential PET-MAD choosing the steps (124 atoms): 5,134 s on 16 vCPUs (AMD EPYC).", "rev-vdW-DF2 relaxation of a slab in our DFT code (100 atoms): 59 s on 16 vCPUs (AMD EPYC).", "rev-vdW-DF2 single point on a slab in our DFT code, with a search for lower electronic states, 2 runs (100 atoms): 39 to 933 s each on 16 vCPUs (AMD EPYC).", "r²SCAN+rVV10 single point on a slab in our DFT code, with a search for lower electronic states, 2 runs (100 to 124 atoms): 298 to 727 s each on 16 vCPUs (AMD EPYC).", "optB88-vdW single point on a slab in our DFT code, with a search for lower electronic states, 2 runs (100 to 124 atoms): 86 to 173 s each on 16 vCPUs (AMD EPYC, Intel Xeon).", "RPBE single point on a slab in our DFT code, with a search for lower electronic states, 2 runs (100 to 124 atoms): 68 to 141 s each on 16 vCPUs (AMD EPYC).", "searches for saddles and their ends with a learned potential, and not DFT (124 atoms): 9 s on one shared H100.", "a run of our DFT code that needed more memory (124 atoms): 1,431 s on 16 vCPUs (AMD EPYC).", "rev-vdW-DF2 single point on a slab in our DFT code, with a search for lower electronic states (124 atoms): 579 s on 32 vCPUs (AMD EPYC).", "rev-vdW-DF2 force constants of an adsorbate by finite differences in our DFT code, 4 runs (124 atoms): 2,017 to 2,294 s each on 16 vCPUs (AMD EPYC)."]}